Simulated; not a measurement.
{"formula": "NaSbF6", "space_group": "Fm-3m", "property": "band gap", "method": {"name": "HSE06, without phonons or spin–orbit coupling, but for the values that name the coupling", "program": "dft"}, "notes": ["The change that spin–orbit coupling makes to the gap is from HSE06 made self-consistent with it.", "The remaining notes are on the crystal's structure and ground state.", "A real form can lie above another if it is made at high pressure or temperature. DFT can also misrank two forms, as r²SCAN puts rutile above anatase, and hcp Co above bcc."], "caution": "The crystal's structure or ground state is in some doubt; see the notes after the results.", "structure": {"cell": {"a": 8.315}, "sites": [["Na", "4a", 0, 0, 0], ["Sb", "4b", 0.5, 0.5, 0.5], ["F", "24e", 0.2726, 0, 0]], "relaxed_in": "r²SCAN", "starting_structure": "a calculated one from the Materials Project"}, "values": {"band_gap_eV": 7.71, "gap_type": "direct", "valence_top_at": "Γ", "conduction_bottom_at": "Γ", "least_direct_gap_eV": 7.71, "band_gap_with_spin_orbit_eV": 7.7, "least_direct_gap_with_spin_orbit_eV": 7.7}, "ground_state": {"method": "r²SCAN", "program": "dft", "energy_above_hull_meV_per_atom": 7, "band_gap_eV": 6.26, "band_gap_with_spin_orbit_eV": 6.25, "magnetic_order": "none"}, "notes_on_the_results": {"notes": ["The remaining notes are on the crystal's structure and ground state.", "The crystal lies 7 meV per atom above another structure of this formula, one built by analogy with a form of NaBiF₆, in space group R-3."], "on_the_method": {"known_error": "In our tests on 19 halides to which it gave over 6 eV, HSE06 was 2 eV narrower than the measured gap on average."}}, "run_times": {"this_property": ["HSE06 single point, 2 runs (8 atoms): 6 s (3×3×3 k-mesh) and 8 s (4×4×4 k-mesh) on 16 vCPUs (AMD EPYC).", "HSE06+SOC single point (8 atoms, 3×3×3 k-mesh): 19 s on 16 vCPUs (AMD EPYC).", "Together these used 8.8 vCPU-minutes."]}}